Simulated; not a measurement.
{"formula": "C10H14Cl2N4O7P2", "space_group": "C2/c", "property": "point defect", "of": {"defect": "S on O's site", "site": ["O", "4e", 0, 0.7415, 0.25]}, "method": {"name": "r²SCAN+rVV10 supercell at one k-point, searched from several starting structures in PBEsol, corrected for its size, and set against HSE06's band edges", "program": "VASP 6.6.1, with our DFT code for the band edges and the permittivity, and pydefect 0.10.1 for the correction"}, "notes": ["Charges from +2 to −2 were calculated, in a supercell of 78 atoms whose images lie 10.1 Å apart. There, at one mean-value k-point, away from Γ, VASP relaxed 17 defect structures with PBEsol, and then, with r²SCAN+rVV10, the best at each charge that the defect held. A relaxation stops, often at its first step in the second functional, once it is predicted to gain under 4 meV more in the first or 8 meV in the second, and that gain is counted. One that runs out of steps may have up to 50 meV left. The size correction (after Kumagai and Oba) uses a static permittivity of 3.9 to 4.7 by axis. Of three sites it is on the one that is lowest at a charge of 0, by 0.14 and 0.41 eV in PBEsol. Its other charges were started only there, and on another site its levels may differ. Of the four sites that O has, only three were calculated.", "An electron that might trap itself beside it wasn't sought. Only the nearest neighbours are listed, so longer bonds may be left out.", "The remaining notes are on the crystal's structure and ground state.", "In a crystal of molecules, the gap in r²SCAN+rVV10 was typically 35 to 45% narrower than by G₀W₀ in our tests."], "caution": "Some of these results are doubtful; see the notes after them.", "structure": {"cell": {"a": 16.771, "b": 11.08, "c": 11.107, "beta": 129.59}, "sites": [["C", "8f", 0.1222, 0.1736, 0.4041], ["C", "8f", 0.123, 0.2126, 0.1937], ["C", "8f", 0.1276, 0.2993, 0.4312], ["C", "8f", 0.1315, 0.334, 0.2214], ["C", "8f", 0.1325, 0.3783, 0.3411], ["H", "8f", 0.1041, 0.0445, 0.2515], ["H", "8f", 0.1249, 0.0013, 0.4709], ["H", "8f", 0.119, 0.1731, 0.1008], ["H", "8f", 0.1096, 0.1125, 0.5664], ["H", "8f", 0.129, 0.3298, 0.5253], ["H", "8f", 0.1374, 0.475, 0.3605], ["H", "8f", 0.2277, 0.3175, 0.8852], ["P", "8f", 0.1023, 0.1914, 0.7986], ["O", "4e", 0, 0.7415, 0.25], ["O", "8f", 0.0682, 0.0935, 0.6807], ["O", "8f", 0.1573, 0.2962, 0.7824], ["O", "8f", 0.1662, 0.148, 0.9651], ["N", "8f", 0.1213, 0.0909, 0.4892], ["N", "8f", 0.1182, 0.1363, 0.2837], ["Cl", "8f", 0.1421, 0.4304, 0.1105]], "relaxed_in": "r²SCAN+rVV10", "starting_structure": "a measured one from the Crystallography Open Database"}, "values": {"stable_charges": null, "transition_levels": null, "formation_energy_with_fermi_level_at_valence_band_top_eV": null, "formation_energy_with_fermi_level_in_mid_gap_eV": null}, "ground_state": {"method": "r²SCAN+rVV10", "program": "our DFT code", "energy_above_hull_meV_per_atom": 172, "magnetic_order": "none"}, "notes_on_the_results": {"notes": ["The band edges are HSE06's, by our DFT code, 3.6 eV apart. Aligned by the mean electrostatic potential, HSE06's valence-band top lies 0.40 eV below r²SCAN+rVV10's, and its conduction-band bottom 0.43 eV above r²SCAN+rVV10's, whose gap is 2.78 eV with the supercell's settings. Unless it is said below, a deep level stays put while those edges move, so its depth changes by that edge's shift.", "The defect's levels aren't settled, since at a charge of −2 the whole cell rearranged. Started from the same rearrangement, the perfect supercell gains nothing that matters in PBEsol, so the rearrangement is the defect's own, and reaches too far for this cell.", "The study goes on without counting those runs of the defect, so none of the numbers below is settled. That leaves no calculated state at a charge of −2, though one there may be stable. It may lie far lower, so any formation energy below may be far too high, and any charge beyond those that were calculated is a guess. As the Fermi level rises through the gap, the defect's charge goes from +1 to 0. (+1/0) lies 0.50 eV above the valence-band top and 3.11 eV below the conduction-band bottom: its hole traps itself on and around one N (one with 1 C and 2 H neighbours). That comes from the closed shell's own orbital, counted from the band edge, which avoids the self-interaction that spreads such a carrier. This level moves with that edge, so HSE06's shift is no part of its depth. In our tests a carrier that spreads this far over its neighbours came out 0.2 to 0.3 eV too deep in a cell of the usual size. This study doesn't try the perfect crystal, which may trap a hole as deeply by itself.", "At a charge of 0, it has 2 P at 2.08 to 2.11 Å, where O had 2 P at 1.61 Å, and lies 0.6 Å off the site. At a charge of +1 the defect has the trapped hole. 31% of its orbital is on one N, with 35% in all on three C, 12% on one Cl and 10% on another N, up to 5.7 Å away. The first N's 2 bonds to H, of 1.03 Å, lengthen by 0.03 Å, and its bond to C, of 1.32 Å, shortens by 0.01 Å.", "Formation energy, not settled: 1.14 eV with the Fermi level in mid-gap (0.64 eV at the valence-band top and 1.14 eV at the conduction-band bottom), with chemical potentials, counted from the elements at 0 K, of 0.00 eV for S and −2.08 eV for O, in equilibrium with elemental C, elemental S, solid CO₂ from the Materials Project, solid NH₄Cl from the Materials Project, solid HPO₃ from our own calculations and solid (NH₄)₄P₄O₁₂ from the Materials Project. By these energies the crystal can't form from Cl₂, H₂, N₂ and O₂ at 1000 K and 1 bar (−1.20 eV for Cl, −0.71 eV for H, −1.03 eV for N and −1.10 eV for O), so, of the growths that its competing phases allow, the one that needs the least of those gases is taken, whether or not it is the best. These energies put the crystal 171 meV per atom above its competing phases of other formulas, so it is taken as level with them, which narrows the chemical potentials' range or fixes them.", "At a charge of +1 the defect can capture an electron from the conduction-band bottom, which frees 3.11 eV. Its luminescence isn't settled, since its levels aren't, so these numbers are only for information. The atoms then move, by 2.0 amu^½ Å in mass-weighted distance, and give 0.58 eV to phonons, so the emission peaks at 2.53 eV. Of that relaxation, 0.29 eV is the correction for the cell's size, mostly for the ions' polarisation beyond it. The motion and its forces are only those within the cell. By the forces that set off that motion, the phonons' mean energy is 163 meV, and so the Huang–Rhys factor is 3.6. That makes the band 0.72 eV wide at half its height in the cold, and 0.73 eV at 300 K. The two states' parabolas cross 2.8 eV up, which is the classical barrier to capture without light. Any error in HSE06's gap passes into these energies.", "At a charge of −2 at least one starting structure didn't settle, or rearranged the whole cell, and is left out."], "on_the_method": {"known_error": "This sort of defect wasn't checked systematically, but donors' levels deeper than 0.1 eV were 0.4 eV from measured ones on average, and anion vacancies' 0.6 eV; formation energies were 0.5 eV off for Schottky and Frenkel pairs, nearly all in halides, and a like calculation of neutral oxygen vacancies was 0.8 eV off."}}, "run_times": {"this_property": ["Our DFT code, r²SCAN single point, 2 runs (78 atoms): 9 s (16 k-points) and 25 s (60 k-points) on 16 vCPUs (Intel Xeon).", "Our DFT code, r²SCAN single point with band energies, 3 runs (78 atoms): from 20 s (3×3×3 k-mesh, bands at 4 k-points) to 31 s (16 k-points, bands at 25 k-points) on 16 vCPUs (Intel Xeon), summing to 77 s.", "Our DFT code, HSE06 single point with band energies (78 atoms, 16 k-points, bands at 1 k-point): 4.8 min on 32 vCPUs (Intel Xeon).", "Our DFT code, r²SCAN DFPT Γ-point phonons, permittivity and Born charges with their ground state (78 atoms, 24 k-points, further k-points of its own for the field's response): 9.4 min on 16 vCPUs (Intel Xeon).", "pydefect, finite-size charge corrections, 20 runs: 2 to 5 s each on 4 vCPUs, summing to 59 s.", "Its runs, timed or not, include those on the perfect crystal, and any on an element, but not those behind its hull of competing phases."]}}